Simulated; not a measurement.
{"series": "Ga in place of B at the dislocations of BP", "what_changes": "the dislocation", "about": "These values are gathered from the members' own records, and the series may have further members that aren't given here. A pair of members is compared in the methods that have both. The methods disagree on it if two put it in opposite orders, each by more than any stated margin, and it's otherwise too close to tell if one is within that margin. Signs are counted likewise. A percentage is null where the mean size is within the margin. Agreement between methods doesn't show that they're right.", "quantities": [{"quantity": "the binding energy at the best place found, with the Fermi level at mid-gap unless a note says otherwise, in eV (positive for attraction)", "methods_and_checks": ["Plane-wave PAW DFT, on periodic arrays of dislocations 1 to 4 nm apart. r²SCAN relaxed the structures, and the other methods are single points. This kind of calculation missed its small check against measurements. In Si, r²SCAN binds neutral O 44% and neutral B 90% more strongly than measured, and neutral Au 53% more weakly, though measurements average over sites. A weaker check of sites, mostly against images of nitride alloys, passed with 9 of 10: in eight cases in GaN, AlN and diamond (four from one experiment) r²SCAN puts the solute on the observed side of the core, as its size alone would, and in GaN it picks the dislocation that gathers more Al, but not the one that gathers more Mg. Binding energies in other hosts, and the charge levels, are unchecked."], "members": [{"member": "30° Shockley partial (B core)", "r²SCAN": 0.83, "HSE06": 0.86, "dielectric-dependent r²SCAN hybrid": 0.85}, {"member": "30° Shockley partial (P core)", "r²SCAN": 0.93, "HSE06": 0.97, "dielectric-dependent r²SCAN hybrid": 0.95}], "agreement": {"margin": 0.03, "all methods": {"on_each_member's_sign": {"agree": 2, "disagree": 0}, "on_each_pair's_order": {"agree": 1, "disagree": 0}}, "HSE06 against r²SCAN": {"on_each_member's_sign": {"agree": 2, "disagree": 0}, "on_each_pair's_order": {"agree": 1, "disagree": 0}, "mean_difference": 0.035, "mean_absolute_difference_as_percent_of_the_mean_size": 4.0, "mean_absolute_difference_in_changes_between_members_as_percent_of_their_mean_size": 10.0}, "dielectric-dependent r²SCAN hybrid against r²SCAN": {"on_each_member's_sign": {"agree": 2, "disagree": 0}, "on_each_pair's_order": {"agree": 1, "disagree": 0}, "mean_difference": 0.02, "mean_absolute_difference_as_percent_of_the_mean_size": 2.3, "mean_absolute_difference_in_changes_between_members_as_percent_of_their_mean_size": 0.0}}}]}